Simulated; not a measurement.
{"formula": "LaPd8Al4", "space_group": "I4/mmm", "property": "relaxed structure and formation energy", "method": {"name": "r²SCAN", "program": "dft", "known_error": "On alloys and other crystals with few anions or none in our tests, it missed measured formation enthalpies by 0.05 eV per atom and volumes by 1.5% on average. Its competing phases and elements may have used any of our builds. Put on one zero, their energies agreed within 0.13 meV per atom in nine of ten, but about one magnetic run in fifty ended in another state."}, "notes": ["A learned potential took the relaxation's first steps, and DFT finished it. No distortion of lower symmetry was looked for, except any that an order of spins or orbitals brings, so the crystal may be unstable against one.", "The hull is built from a list of measured and predicted phases of these elements, in the same method. Most of those were relaxed by a learned potential and then loosely by DFT, which in a few left the potential's cell as it was.", "In our tests the cohesive energies of 22 transition metals missed by 0.4 eV per atom on average, and a compound carries its elements' errors in proportion.", "The states at the Fermi level are averaged over about 0.1 eV.", "A label such as Pd1 counts that element's sites, in the structure's order.", "The formation energy is relative to double hcp La, fcc Pd (ferromagnetic in r²SCAN, unlike the real metal; the moments lower that metal by about 10 meV per Pd atom) and fcc Al.", "Our list of phases has no other structure of this formula, so none was compared."], "structure": {"cell": {"a": 8.805, "c": 5.385}, "sites": [["La", "2a", 0, 0, 0], ["Pd", "8i", 0.3383, 0, 0], ["Pd", "8j", 0.2736, 0.5, 0], ["Al", "8f", 0.25, 0.25, 0.25]], "relaxed_in": "r²SCAN", "before_relaxation": {"source": "a calculated one from the Alexandria database", "space_group": "I4/mmm", "cell": {"a": 8.869, "c": 5.423}, "sites": [["La", "2a", 0, 0, 0], ["Pd", "8i", 0.3375, 0, 0], ["Pd", "8j", 0.2741, 0.5, 0], ["Al", "8f", 0.25, 0.25, 0.25]]}}, "values": {"formation_energy_eV_per_atom": -0.826, "energy_above_hull_meV_per_atom": 62, "cohesive_energy_eV_per_atom": 4.76, "band_gap_eV": 0.0, "states_at_fermi_level_per_eV_per_atom": 0.44, "unenhanced_sommerfeld_coefficient_mJ_per_K2_per_mol_of_atoms": 1.04, "density_g_per_cm3": 8.74, "volume_Å3_per_atom": 16.06, "magnetic_order": "none", "dimensions_of_bonding": 3, "is_polar": false, "nearest_neighbours_Å": {"Pd–Al": 2.59, "La–Pd": 2.98}, "neighbours": {"La": "12 Pd (4 at 2.98 and 8 at 3.35 Å) and 8 Al at 3.39 Å", "Pd1": "4 Al at 2.69 Å, 9 Pd (5 at 2.80 to 2.87 and 4 at 3.36 Å) and 1 La at 2.98 Å", "Pd2": "4 Al at 2.59 Å, 6 Pd (2 at 2.80, 2 at 2.82 and 2 at 2.87 Å) and 2 La at 3.35 Å [distorted icosahedron]", "Al": "8 Pd (4 at 2.59 and 4 at 2.69 Å), 2 Al at 2.69 Å and 2 La at 3.39 Å [icosahedron]"}, "lowest_mixture_of_other_formulas": [{"formula": "LaPd5Al2", "space_group": "I4/mmm", "share_of_atoms": 0.615, "formation_energy_eV_per_atom": -0.901, "structure_is_by_analogy": true}, {"formula": "Pd5Al3", "space_group": "Pbam", "share_of_atoms": 0.308, "formation_energy_eV_per_atom": -0.853, "structure_is_from": "the Materials Project"}, {"formula": "PdAl", "space_group": "P2_13", "share_of_atoms": 0.077, "formation_energy_eV_per_atom": -0.926, "structure_is_from": "the Materials Project"}], "energy_above_that_mixture_meV_per_atom": 62}, "notes_on_the_results": {"notes": ["No lower state came from starting with parallel spins."]}, "run_times": {"relaxation_and_ground_state": ["The learned potential PET-MAD, first guess at the structure, which DFT may not use (13 atoms): 15 s on 4 vCPUs (AMD EPYC).", "r²SCAN single point, 5 runs (13 atoms): from 12 s (160 k-points, light settings) to 29 s (500 k-points) on 4 vCPUs (Intel Xeon), summing to 97 s.", "r²SCAN relaxation, 2 runs (13 atoms, 4 steps): 5 s (180 k-points) and 12 s (500 k-points) on 16 vCPUs.", "r²SCAN single point with band energies (13 atoms, 256 k-points, bands at 139 k-points): 8 s on 16 vCPUs (AMD EPYC).", "Together these used 14 vCPU-minutes."]}}